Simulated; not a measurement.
{"formula": "C8H12IN3", "space_group": "P-1", "property": "band gap", "method": {"name": "HSE06, without phonons or spin–orbit coupling, but for the values that name the coupling", "program": "dft", "known_error": "In our tests on crystals of molecules or rare-gas atoms, HSE06's gap was 2 to 4.6 eV narrower than our G₀W₀'s and 3.8 narrower than one measured band gap, though 0.3 above one edge of absorption."}, "notes": ["The change that spin–orbit coupling makes to the gap is from HSE06 made self-consistent with it.", "Coordinates of k are in the reciprocal axes of the conventional cell."], "values": {"band_gap_eV": 4.46, "gap_type": "indirect", "valence_top_at": "zone-boundary point k = (0, 0, 0.5)", "conduction_bottom_at": "zone-boundary point k = (0.5, 0, 0.5)", "least_direct_gap_eV": 4.52, "least_direct_gap_at": "zone-boundary point k = (0.5, 0, 0.5)", "band_gap_with_spin_orbit_eV": 4.22, "least_direct_gap_with_spin_orbit_eV": 4.27}, "structure": {"cell": {"a": 7.733, "b": 7.793, "c": 8.925, "alpha": 88.33, "beta": 86.18, "gamma": 75.65}, "sites": [["C", "2i", 0.0404, 0.1817, 0.0712], ["C", "2i", 0.0419, 0.7896, 0.6877], ["C", "2i", 0.1882, 0.1184, 0.1502], ["C", "2i", 0.2459, 0.0941, 0.4262], ["C", "2i", 0.2918, 0.3822, 0.74], ["C", "2i", 0.2843, 0.6742, 0.8605], ["C", "2i", 0.3082, 0.4766, 0.8848], ["C", "2i", 0.3353, 0.1928, 0.7654], ["H", "2i", -0.0211, 0.8078, 0.0477], ["H", "2i", 0.1198, 0.7531, 0.5828], ["H", "2i", 0.1606, 0.1259, 0.5286], ["H", "2i", 0.1558, 0.4213, 0.7008], ["H", "2i", 0.2132, 0.4518, 0.9738], ["H", "2i", 0.3258, 0.0621, 0.1145], ["H", "2i", 0.3117, 0.9531, 0.4238], ["H", "2i", 0.311, 0.7349, 0.9621], ["H", "2i", 0.3443, 0.1732, 0.4181], ["H", "2i", 0.3743, 0.7026, 0.7692], ["H", "2i", 0.385, 0.4118, 0.6508], ["H", "2i", 0.4424, 0.4237, 0.923], ["N", "2i", 0.1013, 0.7625, 0.8254], ["N", "2i", 0.1332, 0.1381, 0.2997], ["N", "2i", 0.3696, 0.0421, 0.79], ["I", "2i", 0.2119, 0.6117, 0.3036]], "relaxed_in": "r²SCAN+rVV10", "starting_structure": "a measured one from the Crystallography Open Database"}, "ground_state": {"method": "r²SCAN+rVV10", "program": "dft", "energy_above_hull_meV_per_atom": 191, "band_gap_eV": 3.66, "band_gap_with_spin_orbit_eV": 3.44, "magnetic_order": "none"}, "run_times": {"this_property": ["HSE06 single point with band energies, 2 runs (48 atoms): 14 s (12 k-points, bands at 6 k-points) and 49 s (8 k-points, bands at 2 k-points) on 16 vCPUs.", "HSE06+SOC single point with band energies (48 atoms, 8 k-points, bands at 2 k-points): 99 s on 32 vCPUs (Intel Xeon).", "Together these used 70 vCPU-minutes."]}}